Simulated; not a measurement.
{"formula": "Cr2TiTe4", "space_group": "C2/m", "property": "magnetic moments under pressure", "method": {"name": "r²SCAN+rVV10, from cells of slightly less and more volume with the shape and atoms relaxed, at 0 K", "program": "dft", "known_error": "In our tests of r²SCAN on three strongly magnetic metals, the net moment's fall with pressure was within 12% of the measured one in two of them, but three times too small in YFe₂, and in 29 crystals whose d ln m/d ln V was 1 or more, another meta-GGA found no magnetic order in half, and typically differed by a factor of two in the rest."}, "notes": ["The values leave out spin–orbit coupling.", "The remaining notes are on the crystal's structure and ground state.", "r²SCAN+rVV10 can give a metal moments that are too large, or that the real one lacks, and can choose the wrong order."], "structure": {"cell": {"a": 14.369, "b": 3.937, "c": 7.02, "beta": 118.48}, "sites": [["Cr", "4i", 0.2594, 0, 0.2761], ["Ti", "2a", 0, 0, 0], ["Te", "4i", 0.1235, 0, 0.45], ["Te", "4i", 0.3667, 0, 0.0315]], "relaxed_in": "r²SCAN+rVV10", "starting_structure": "a calculated one from the Materials Project"}, "values": {"log_moment_slope_with_log_volume": 0.41, "hydrostatic_bulk_modulus_GPa": 57.7}, "ground_state": {"method": "r²SCAN+rVV10", "program": "dft", "energy_above_hull_meV_per_atom": 0, "magnetic_order": "ferromagnetic"}, "notes_on_the_results": {"notes": ["With 2% less and more volume (steps of 0.02 in ln V), and the shape and atoms relaxed, in the same magnetic order, the pressure changes by +1.21 and −1.10 GPa, which is a bulk modulus of 57.7 GPa. Each 1% of volume changes a by 0.41%, b by 0.31% and c by 0.33%, and the angles too.", "The integral of the spin density's size, which is 1.40 μB per atom, changes by −0.82% when squeezed and by +0.82% when stretched, so d ln m/d ln V is 0.41. The net moment doesn't change.", "The remaining notes are on the crystal's structure and ground state.", "An estimate puts this formula's other structure higher. It rests on a stored DFT result in the DFT code's r²SCAN, shifted by a fit to the scale of the DFT code's r²SCAN+rVV10. Only the shift depends on a structure that a learned potential relaxed."]}, "run_times": {"this_property": ["r²SCAN+rVV10 relaxation in a fixed cell, 9 runs (7 atoms, 512 k-points, spin-polarised): from 26 s to 70 s (both of those: 3 steps) on 16 vCPUs, summing to 6.1 min."]}}